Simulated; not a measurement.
{"formula": "MgCrSF5", "space_group": "P1", "property": "band gap and magnetic moments under pressure", "method": {"name": "r²SCAN+U (U = 1 eV on Cr), from cells of slightly less and more volume with the shape and atoms relaxed, at 0 K", "program": "dft", "known_error": "In our tests of r²SCAN on nine mostly stiff crystals without moments, the gap's dE/d ln V was on average 1.0 eV from the measured one and its dE/dP 7 meV per GPa, though a soft crystal's error per GPa can be many times that, and those tests say nothing of a magnet's slopes."}, "notes": ["The remaining notes are on the crystal's structure and ground state.", "In our tests on five chlorides and bromides, the gap in r²SCAN with a U was up to 1.5 eV too narrow. We have tested no fluoride, whose gap may be several eV too narrow.", "r²SCAN+U can choose the wrong magnetic order, or give one to a crystal that really has none."], "caution": "Some of these results are doubtful; see the notes after them.", "structure": {"cell": {"a": 5.731, "b": 8.431, "c": 7.938, "alpha": 110.9, "beta": 117.17, "gamma": 100.65}, "sites": [["Mg", "1a", 0, 0, 0], ["Mg", "1a", 0.1414, 0.6561, 1.0494], ["Cr", "1a", 0.8822, 0.9152, 0.2912], ["Cr", "1a", 1.053, 0.1669, 0.7433], ["S", "1a", 0.1394, 0.569, 0.5448], ["S", "1a", 0.2969, 0.4726, 0.3885], ["F", "1a", 0.2048, 0.045, 0.3039], ["F", "1a", 0.0317, 0.7738, 0.8862], ["F", "1a", 0.5423, 0.7764, 0.2521], ["F", "1a", 0.7645, 1.0285, 0.7418], ["F", "1a", 0.8732, 0.1465, 0.4618], ["F", "1a", 0.6818, 0.9138, 1.0248], ["F", "1a", 1.0523, 0.4026, 0.8754], ["F", "1a", 1.1125, 0.9633, 0.5928], ["F", "1a", 0.914, 0.6893, 0.1613], ["F", "1a", 1.2883, 0.1834, 1.0135]], "relaxed_in": "r²SCAN+U (U = 1 eV on Cr)", "starting_structure": "a calculated one from the Alexandria database"}, "values": {"gap_slope_with_pressure_meV_per_GPa": 66.1, "gap_slope_with_log_volume_eV": -0.5, "least_direct_gap_slope_with_log_volume_eV": -0.53, "log_moment_slope_with_log_volume": 0.02, "hydrostatic_bulk_modulus_GPa": 7.6}, "ground_state": {"method": "r²SCAN+U", "program": "dft", "energy_above_hull_meV_per_atom": 250, "band_gap_eV": 1.38, "magnetic_order": "antiferromagnetic"}, "notes_on_the_results": {"notes": ["With 2% less and more volume (steps of 0.02 in ln V), and the shape and atoms relaxed, in the same magnetic order, the pressure changes by +0.15 and −0.16 GPa, which is a bulk modulus of 7.6 GPa. Each 1% of volume changes a by 0.26%, b by −0.01% and c by 0.02%, and the angles too.", "The r²SCAN+U gap changes by +11 meV when squeezed and by −9 meV when stretched, so dE/d ln V is −0.50 eV and dE/dP is 66.1 meV per GPa.", "The least direct gap changes by +11 meV when squeezed and by −10 meV when stretched, so its dE/d ln V is −0.53 eV and its dE/dP is 69.6 meV per GPa.", "The integral of the spin density's size, which is 0.52 μB per atom, changes by −0.03% when squeezed and by +0.04% when stretched, so d ln m/d ln V is 0.02.", "A slope of under 1 eV in the volume is within the method's error, so even its sign is unsure.", "The remaining notes are on the crystal's structure and ground state.", "The crystal's relaxation moved far from the starting structure.", "Another structure of this formula, one from Alexandria in space group P-1, lies 65 meV per atom below the crystal."]}, "run_times": {"this_property": ["r²SCAN+U relaxation in a fixed cell, 11 runs (32 atoms, 80 k-points, spin-polarised): from 3.6 min to 6.8 min (both of those: 4 steps) on 16 vCPUs (Intel Xeon), summing to 58 min.", "r²SCAN+U single point with band energies, 3 runs (32 atoms, 80 k-points, bands at 65 k-points, spin-polarised): 3.5 to 4.8 min each on 16 vCPUs (Intel Xeon), summing to 13 min.", "Together these used 19 vCPU-hours."]}}